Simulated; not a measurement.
{"formula": "Cs2PbO3", "space_group": "Cmcm", "property": "Seebeck coefficient against doping and temperature", "of": {"carriers": "holes"}, "method": {"name": "Boltzmann equation at a constant relaxation time, on HSE06's bands with spin–orbit coupling", "program": "The DFT code and BoltzTraP2 26.3.1", "known_error": "In our only tests with gaps over 1 eV in r²SCAN, on three oxides and TiCoSb, whose gaps reach 2.2 eV, it fell short of all 14 measured coefficients, typically by a third. Our tests had bands that were fitted to HSE06's levels at fewer k-points."}, "notes": ["Each mass is that of one parabolic band with as many holes and the same conductivity or Seebeck coefficient.", "While one sign of carrier conducts, the coefficient depends on how the relaxation time changes with energy, and not on its length. The second set of values has scattering in proportion to the density of states, which in doped crystals missed measurements by more, nearly always falling short, and sometimes had the wrong sign.", "The highest power factor is sought among the dopings of 10¹⁷ to 10²¹ per cm³ that give the coefficient the carriers' own sign, and leave the Fermi level within 0.5 eV of the gap.", "Doping only moves the Fermi level in the static crystal's bands, which is crude at 10²¹ per cm³. Phonon drag and polarons are left out, and whether the crystal can be so doped or so heated isn't calculated.", "The remaining notes are on the crystal's structure and ground state.", "The gap in r²SCAN is typically 20 to 30% too narrow, by our tests."], "caution": "Some of these results are doubtful; see the notes after them.", "structure": {"cell": {"a": 11.381, "b": 7.843, "c": 6.087}, "sites": [["Cs", "8g", 0.1627, 0.1459, 0.25], ["Pb", "4c", 0, 0.5889, 0.25], ["O", "4c", 0, 0.849, 0.25], ["O", "8e", 0.3757, 0, 0]], "relaxed_in": "r²SCAN", "starting_structure": "a calculated one from the Materials Project"}, "values": {"net_doping_per_cm3": [1e+18, 1e+19, 1e+20, 1e+21], "seebeck_coefficient_microvolt_per_K": {"300 K": [698, 500, 299, 82], "600 K": [726, 527, 328, 120], "900 K": [759, 561, 362, 163]}, "seebeck_coefficient_with_scattering_by_density_of_states_microvolt_per_K": {"300 K": [729, 530, 330, 102], "600 K": [735, 536, 336, 118], "900 K": [753, 554, 355, 148]}, "seebeck_coefficient_by_axis_microvolt_per_K": {"a": {"300 K": [620, 421, 220, 47], "600 K": [919, 721, 532, 398], "900 K": [1002, 803, 605, 405]}, "b": {"300 K": [755, 557, 362, 198], "600 K": [944, 745, 547, 346], "900 K": [970, 772, 573, 368]}, "c": {"300 K": [698, 500, 299, 82], "600 K": [724, 525, 326, 116], "900 K": [754, 555, 356, 155]}}, "conductivity_over_relaxation_time_1e18_per_ohm_m_s": {"300 K": [0.015, 0.15, 1.5, 14], "600 K": [0.012, 0.12, 1.2, 10], "900 K": [0.0082, 0.082, 0.81, 6.8]}, "conductivity_over_relaxation_time_by_axis_1e18_per_ohm_m_s": {"a": {"300 K": [0.00014, 0.0014, 0.013, 0.046], "600 K": [0.00014, 0.0014, 0.014, 0.17], "900 K": [0.00029, 0.0029, 0.029, 0.33]}, "b": {"300 K": [6.2e-05, 0.00062, 0.0063, 0.081], "600 K": [0.00016, 0.0016, 0.017, 0.23], "900 K": [0.00031, 0.0031, 0.031, 0.35]}, "c": {"300 K": [0.045, 0.45, 4.5, 42], "600 K": [0.036, 0.36, 3.6, 31], "900 K": [0.024, 0.24, 2.4, 20]}}, "fermi_level_below_the_valence_band_top_eV": {"300 K": [-0.17, -0.11, -0.05, 0.04], "600 K": [-0.36, -0.25, -0.12, 0.02], "900 K": [-0.59, -0.41, -0.23, -0.03]}, "conductivity_mass_in_electron_masses": {"300 K": [1.9, 1.9, 1.9, 2.0], "600 K": [2.3, 2.3, 2.3, 2.7], "900 K": [3.4, 3.4, 3.5, 4.1]}, "seebeck_mass_in_electron_masses": {"300 K": [4.9, 4.9, 4.7, 2.9], "600 K": [3.0, 3.0, 2.9, 2.2], "900 K": [2.6, 2.6, 2.6, 2.3]}, "highest_power_factor_over_relaxation_time_1e10_W_per_m_K2_s": {"300 K": 18, "600 K": 19, "900 K": 19}, "doping_at_that_power_factor_per_cm3": {"300 K": 3e+20, "600 K": 4e+20, "900 K": 7e+20}, "seebeck_coefficient_at_that_power_factor_microvolt_per_K": {"300 K": 192, "600 K": 194, "900 K": 196}, "gap_of_these_bands_eV": 2.88}, "ground_state": {"method": "r²SCAN", "program": "dft", "energy_above_hull_meV_per_atom": 0, "magnetic_order": "none"}, "notes_on_the_results": {"notes": ["HSE06's levels were calculated at every k-point. A rough fit to them, from r²SCAN's bands, served only to choose the first of those k-points.", "The bands have a gap of 2.88 eV, against a gap of 2.06 eV in r²SCAN with spin–orbit coupling.", "Within 0.3 eV of their top, the valence bands have maxima at the zone-boundary point k = (0.5, 0.5, 0) (one valley), at Γ (one valley, 0.16 eV lower), at the zone-boundary point k = (0.5, 0.5, 0) (one valley, 0.25 eV lower) and at the zone-boundary point k = (0.5, 0.5, 0) (2 valleys, 0.30 eV lower). Here k is in the reciprocal axes of the conventional cell. Valleys with a barrier of under 15 meV between them count as one. Where two bands cross, the interpolation can make the crossing look like a valley.", "The sums count the calculated bands' states within 1.2 eV of the band edges, with BoltzTraP2's limit on the Fermi function's argument (fd._FD_XMAX) set to 60. For the second set, our script finds the mean squared velocity at each energy in bins of 0.005 meV, on up to eight randomly shifted k-meshes.", "BoltzTraP2 interpolated the bands from 92 k-points that symmetry leaves distinct, and misses further points near the edges by about 1 meV. As a check, the sums were repeated with those further points in the interpolation, with other random shifts. That changes the given tables of Seebeck coefficients and conductivities by 7% or less, with a coefficient's size taken as at least 86 μV/K and at most 500.", "The values without an axis are for grains of all orientations side by side. It can conduct under 5% as well along a and along b as it does at best, so the coefficient there is of little use."]}, "run_times": {"this_property": ["r²SCAN+SOC single point with band energies, 6 runs (12 atoms, 36 k-points): from 10 s (bands at 8 k-points) to 30 s (bands at 92 k-points) on 16 vCPUs (AMD EPYC), summing to 1.7 min.", "Gaussian-process model of a hybrid's correction to the bands, 4 runs: 1 to 2 s each on 4 vCPUs (AMD EPYC), summing to 7 s.", "HSE06+SOC single point with band energies, 3 runs (12 atoms, 3×3×3 k-mesh, light settings): from 78 s (bands at 12 k-points) to 2.0 min (bands at 18 k-points) on 16 vCPUs (AMD EPYC), summing to 4.8 min.", "HSE06+SOC single point with band energies, 2 runs (12 atoms, 3×3×3 k-mesh, bands at 110 k-points, light settings): 12 to 14 min each on 16 vCPUs.", "BoltzTraP2, band interpolation and Boltzmann transport, 2 runs (12 atoms, 12 bands): 13 s (128 irreducible k-points) and 14 s (92 irreducible k-points) on 4 vCPUs (AMD EPYC).", "BoltzTraP2, band interpolation and search for valleys (12 atoms, 12 bands, 92 irreducible k-points): 3 s on 4 vCPUs (AMD EPYC).", "Together these used 8.6 vCPU-hours."]}}